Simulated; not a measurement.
{"formula": "Co3Pt", "space_group": "Pmmn", "property": "magnetic moments under pressure", "method": {"name": "r²SCAN, from cells of slightly less and more volume with the shape and atoms relaxed, at 0 K", "program": "dft", "known_error": "In our tests of r²SCAN on three strongly magnetic metals, the net moment's fall with pressure was within 12% of the measured one in two of them, but three times too small in YFe₂, and in 29 crystals whose d ln m/d ln V was 1 or more, another meta-GGA found no magnetic order in half, and typically differed by a factor of two in the rest."}, "notes": ["The values leave out spin–orbit coupling.", "The remaining notes are on the crystal's structure and ground state.", "r²SCAN puts the magnetic metals Cr, Fe and Co too low in energy beside many of their compounds, so one that has been made can seem unstable, most of all where that element is among its competing phases.", "r²SCAN can give a metal moments that are too large, or that the real one lacks, and can choose the wrong order."], "caution": "The crystal's structure or ground state is in some doubt; see the notes after the results.", "values": {"log_moment_slope_with_log_volume": 0.44, "hydrostatic_bulk_modulus_GPa": 230}, "structure": {"origin_choice": 2, "cell": {"a": 4.118, "b": 5.183, "c": 4.495}, "sites": [["Co", "2a", 0.25, 0.25, 0.1904], ["Co", "4e", 0.25, 0.5026, 0.6573], ["Pt", "2b", 0.25, 0.75, 0.1605]], "relaxed_in": "r²SCAN", "starting_structure": "a calculated one from the Alexandria database"}, "ground_state": {"method": "r²SCAN", "program": "dft", "energy_above_hull_meV_per_atom": 21, "magnetic_order": "ferromagnetic"}, "notes_on_the_results": {"notes": ["With 2% less and more volume (steps of 0.02 in ln V), and the shape and atoms relaxed, in the same magnetic order, the pressure changes by +4.83 and −4.37 GPa, which is a bulk modulus of 230 GPa. Each 1% of volume changes a by 0.30%, b by 0.36% and c by 0.33%.", "The integral of the spin density's size, which is 1.76 μB per atom, changes by −0.90% when squeezed and by +0.87% when stretched, so d ln m/d ln V is 0.44. The net moment changes by −0.043 and +0.042 μB per formula unit.", "The remaining notes are on the crystal's structure and ground state.", "The crystal lies 21 meV per atom above another structure of this formula, one from the Materials Project in space group P6_3/mmc."]}, "run_times": {"this_property": ["r²SCAN relaxation in a fixed cell, 6 runs (8 atoms, 882 k-points, spin-polarised): from 17 s (3 steps) to 32 s (4 steps) on 16 vCPUs (AMD EPYC), summing to 2.5 min."]}}